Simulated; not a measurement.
{"material": "amorphous Ga₂O₃", "defect": "interstitial N", "method": "These results are calculated by density functional theory, in the hybrid HSE06 unless a key names another functional. The film is modelled by 6 periodic cells, with no surface, which were chosen from 8 for a low energy and a wide gap. First the learned potential PET-MAD-S 1.6 quenched them from the melt at about 50 K/ps, with springs to keep hot anions from pairing. r²SCAN then aged each by keeping whichever of over 100 local disturbances lowered it, and r²SCAN+rVV10 relaxed it to zero stress. Plain r²SCAN then relaxed its atoms once more. Each site is a random hollow of a cell. The film only relaxes about the defect, and isn't melted or annealed with it, so an impurity that was there during growth may be bonded otherwise. The search can move the defect by a bond or more, and to another place at each charge. Our plane-wave PAW DFT code relaxed each charge at fixed volume and spin, first in r²SCAN (500 eV) from distorted starts and from the neighbouring charges' structures, and then in HSE06 (450 eV) from the best of those, at the k-point (¼, ¼, ¼), with Γ too for the band edges. Spin–orbit coupling and zero-point motion are left out. Charged cells have Kumagai and Oba's correction, and vertical levels that of Gake et al., both in our own code, with the film's dielectric constants from perturbation theory in r²SCAN, at Γ in one to three of its cells.", "known_error": "In our tests, mostly on vacancies, H and main-group guests in oxides and nitrides, a site's thermodynamic level in HSE06 moved by 0.05 eV in VASP at the same structures (root mean square), by 0.2 in a cell four times as large, and by 0.2 with 60% more starts, which moved a mean of six sites by 0.1. Most hardly moved, and a few by 1 eV or more. Those starts moved HSE06's vertical levels by 0.4 eV, and formation energies in both HSE06 and r²SCAN by 0.2, apart from two sites in Si₃N₄. Where we compared them, HSE06's gaps of such cells lay from about 1.5 eV under measured ones (SiO₂ and AlN) to about 1 over (Nb₂O₅), so whether a level near an edge is in a real film's gap isn't settled.", "check_against_measurements": "In HSE06, eleven vertical levels in amorphous oxides were 0.9 eV from measured absorption, photoemission and detrapping energies (root mean square), which misses our bar of 0.6, though an absorption also has the attraction that these leave out. The error in a change was 1.2 eV, against 2.1 for predicting none. HSE06's thermodynamic levels in two silicate glasses failed against redox potentials in melts: under 80% of pairs were in order, and changes were worse than predicting none. A melt compensates each charge and these cells don't, and the errors follow the defect's charge, by about 1 eV for each unit.", "definitions": "A level is the Fermi level at which two relaxed charges are equal in energy, whatever barrier lies between them. A vertical level keeps the atoms of its first charge, and has no attraction between electron and hole. Each method's edges are its own highest filled and lowest empty levels of the same cell with nothing added. They can be tail states, and they and the film's own traps can lie on the miscoordinated atoms that a fast quench leaves. U is the level at which a charge gains an electron less that at which it loses one. It is given only at sites where every carrier is on or beside the defect, so its mean needn't be the difference of the mean levels. A carrier counts as spread if under about half of it lies in a sphere of 15 atoms' volume. So small a cell can't hold a shallow, hydrogen-like state. A state with no unpaired electron is spin-restricted. Each method has its own state of each charge, which is the lowest that it found, except that one with a spread carrier has to be 0.7 eV lower to count, and one with a carrier trapped elsewhere 0.5 eV. Charges that weren't tried can be lower, as the film itself can trap further carriers. A bond is any contact within 0.45 Å of the covalent radii's sum that no third atom bridges at over 80°. Formation energies have the Fermi level at the method's own valence edge, and exchange atoms with N₂ molecules. They leave out what the glass itself gained, where undoing the defect shows a gain. An atom's spin or share is that in its Voronoi cell.", "charges_tried": ["+1", "0", "−1", "−2", "−3"], "site": "5 of 6", "place_angstrom": [10.76, 10.0, 6.38], "the_host_cells_atoms_by_number_of_bonds_in_r2scan": {"Ga": {"4": 17, "5": 22, "6": 3}, "O": {"2": 1, "3": 54, "4": 8}}, "structure_before_relaxing_made_from_the_r2scan_host": {"lattice_angstrom": [[10.882, 0.037, -0.084], [0.038, 10.499, -0.013], [-0.081, -0.012, 10.532]], "positions_angstrom": {"Ga1": [6.39, 2.27, 8.42], "Ga2": [7.03, 3.82, 4.78], "Ga3": [2.25, 4.35, 4.91], "Ga4": [0.13, 8.71, 8.74], "Ga5": [3.5, 2.39, 10.21], "Ga6": [4.71, 9.32, 2.86], "Ga7": [4.74, 5.57, 3.38], "Ga8": [6.81, 8.85, 5.44], "Ga9": [7.49, 9.39, 2.06], "Ga10": [9.65, 9.71, 4.56], "Ga11": [5.75, 0.45, 0.28], "Ga12": [3.3, 2.16, 6.96], "Ga13": [8.71, 1.4, 6.09], "Ga14": [9.72, 4.22, 1.78], "Ga15": [6.18, 3.78, 1.15], "Ga16": [8.01, 6.52, 3.33], "Ga17": [10.08, 4.19, 5.67], "Ga18": [5.25, 7.58, 8.38], "Ga19": [0.63, 6.13, 3.08], "Ga20": [3.73, 9.44, 6.24], "Ga21": [4.33, 2.37, 3.46], "Ga22": [3.18, 7.29, 1.44], "Ga23": [5.77, 1.2, 5.47], "Ga24": [9.52, 2.74, 8.77], "Ga25": [3.07, 5.84, 9.56], "Ga26": [6.02, 7.25, 0.77], "Ga27": [4.87, 4.76, 6.8], "Ga28": [2.9, 10.19, 8.76], "Ga29": [0.58, 1.2, -0.06], "Ga30": [8.49, 0.08, 9.2], "Ga31": [8.65, 1.69, 1.49], "Ga32": [2.4, 0.4, 1.94], "Ga33": [0.32, 1.85, 3.88], "Ga34": [8.45, 7.88, 9.49], "Ga35": [7.88, 5.08, 9.71], "Ga36": [0.38, 5.89, -0.16], "Ga37": [10.35, 8.97, 1.28], "Ga38": [7.83, 6.4, 6.58], "Ga39": [0.29, 7.05, 6.09], "Ga40": [1.63, 9.01, 3.83], "Ga41": [1.24, 3.59, 8.26], "Ga42": [2.48, 4.13, 1.76], "O43": [3.3, 8.77, 4.62], "O44": [4.2, 0.75, 2.54], "O45": [6.68, 0.57, 9.2], "O46": [1.09, 10.23, 9.18], "O47": [3.31, 4.25, 0.1], "O48": [1.93, 6.86, 0.17], "O49": [5.47, 10.03, 6.07], "O50": [6.59, 7.87, 9.62], "O51": [7.78, 3.4, 8.97], "O52": [6.71, 4.86, 6.34], "O53": [6.95, 1.89, 6.66], "O54": [4.81, 3.92, 2.36], "O55": [4.06, 1.87, 5.28], "O56": [8.02, 7.46, 4.92], "O57": [10.19, 2.4, 2.28], "O58": [9.59, 5.05, 0.06], "O59": [0.23, 2.86, 9.76], "O60": [0.67, 10.34, 1.18], "O61": [6.36, 7.61, 6.83], "O62": [7.96, 3.42, 1.56], "O63": [9.43, 1.32, -0.16], "O64": [10.18, 0.94, 4.99], "O65": [4.86, 3.08, 7.71], "O66": [0.5, 3.53, 4.64], "O67": [2.97, 9.03, 2.12], "O68": [3.84, 8.72, 7.99], "O69": [7.64, 7.46, 1.82], "O70": [0.21, 8.63, 5.06], "O71": [11.5, 7.93, 2.47], "O72": [10.33, 7.66, 10.18], "O73": [4.34, 5.92, 8.11], "O74": [3.88, 0.43, 10.1], "O75": [8.68, 3.15, 5.12], "O76": [9.2, 9.07, 8.25], "O77": [1.01, 7.71, 7.57], "O78": [4.12, 4.98, 5.07], "O79": [0.69, 4.83, 1.65], "O80": [2.37, 3.75, 6.66], "O81": [9.24, 1.18, 7.84], "O82": [6.21, 2.33, 4.04], "O83": [9.22, -0.9, 2.78], "O84": [6.7, 5.23, 3.6], "O85": [2.81, 5.82, 2.65], "O86": [6.5, 5.37, 0.25], "O87": [10.45, 3.56, 7.34], "O88": [1.27, 6.02, 4.84], "O89": [5.7, 9.27, 1.15], "O90": [4.94, 7.18, 2.47], "O91": [2.6, 3.2, 3.38], "O92": [2.5, 2.25, 8.68], "O93": [1.51, 0.41, 3.61], "O94": [8.66, 9.34, 0.27], "O95": [6.35, 9.35, 3.68], "O96": [9.68, 5.94, 6.08], "O97": [2.8, 0.35, 7.02], "O98": [7.14, 0.73, 1.64], "O99": [4.34, 7.11, -0.1], "O100": [8.36, 6.29, 8.43], "O101": [9.62, 5.59, 3.08], "O102": [5.41, 2.44, 10.53], "O103": [2.17, 1.97, 0.94], "O104": [1.34, 5.28, 8.9], "O105": [8.18, 10.11, 5.59], "N106": [10.76, 10.0, 6.38]}}, "gap_in_hse06_ev": 3.75, "gap_in_r2scan_ev": 2.52, "levels": [{"charges": "+1/0", "above_valence_edge_in_hse06_ev": 2.06, "below_conduction_edge_in_hse06_ev": 1.69, "above_valence_edge_in_r2scan_ev": 1.26}, {"charges": "0/−1", "above_valence_edge_in_hse06_ev": 2.13, "below_conduction_edge_in_hse06_ev": 1.62, "above_valence_edge_in_r2scan_ev": 1.29}, {"charges": "−1/−2", "above_valence_edge_in_hse06_ev": 3.57, "below_conduction_edge_in_hse06_ev": 0.18, "above_valence_edge_in_r2scan_ev": 2.43}, {"charges": "−2/−3", "above_valence_edge_in_hse06_ev": 2.32, "below_conduction_edge_in_hse06_ev": 1.44, "above_valence_edge_in_r2scan_ev": 1.49}, {"charges": "−1/−3", "above_valence_edge_in_hse06_ev": 2.94, "below_conduction_edge_in_hse06_ev": 0.81, "above_valence_edge_in_r2scan_ev": 1.96}], "vertical_levels": [{"from_charge": "+1", "to_charge": "0", "above_valence_edge_in_hse06_ev": 3.87, "below_conduction_edge_in_hse06_ev": -0.11, "notes_on_hse06": ["Here it lies within the conduction band."]}, {"from_charge": "0", "to_charge": "+1", "above_valence_edge_in_hse06_ev": -0.41, "below_conduction_edge_in_hse06_ev": 4.16, "notes_on_hse06": ["Here it lies within the valence band."]}, {"from_charge": "0", "to_charge": "−1", "above_valence_edge_in_hse06_ev": 4.3, "below_conduction_edge_in_hse06_ev": -0.54, "notes_on_hse06": ["Here it lies within the conduction band."]}, {"from_charge": "−1", "to_charge": "0", "above_valence_edge_in_hse06_ev": 0.1, "below_conduction_edge_in_hse06_ev": 3.65}, {"from_charge": "−2", "to_charge": "−3", "above_valence_edge_in_hse06_ev": 4.01, "below_conduction_edge_in_hse06_ev": -0.26, "notes_on_hse06": ["Here it lies within the conduction band."]}, {"from_charge": "−3", "to_charge": "−2", "above_valence_edge_in_hse06_ev": 0.48, "below_conduction_edge_in_hse06_ev": 3.27}], "u_by_charge_in_hse06_ev": {"0": 0.07, "−1": 1.44, "−2": -1.25}, "states_in_hse06": [{"charge": "+1", "unpaired_electrons": 0, "carriers": "on or beside the defect", "lowest_of_the_charges_tried_at_fermi_levels": "below 2.06 eV", "formation_energy_in_hse06_ev": 1.38, "formation_energy_in_r2scan_ev": 2.0, "correction_included_in_hse06_ev": 0.27, "bonds_of_the_added_N": "O at 1.19, Ga at 2.04, Ga at 2.14 Å", "new_bonds_between_anions": ["O97–N106 at 1.19 Å"], "other_minima": [{"uncorrected_energy_over_this_in_hse06_ev": 0.2, "unpaired_electrons": 2}], "unpaired_electrons_tried_in_either_method": [0, 2], "starts": {"HSE06": 3, "r²SCAN": 28}, "largest_force_ev_per_angstrom": 0.035, "relaxed_positions_of_atoms_that_moved_over_0.15_angstrom": {"Ga1": [6.45, 2.24, 8.2], "Ga4": [0.12, 9.47, 7.77], "Ga5": [3.48, 2.16, 10.25], "Ga6": [4.82, 9.54, 2.76], "Ga8": [6.62, 8.88, 5.58], "Ga9": [7.7, 9.34, 1.68], "Ga10": [9.35, 9.48, 4.52], "Ga12": [3.45, 2.41, 6.93], "Ga14": [9.76, 4.25, 1.61], "Ga17": [10.07, 4.12, 5.82], "Ga20": [3.48, 9.41, 6.51], "Ga23": [5.66, 0.91, 5.32], "Ga24": [9.6, 3.0, 8.95], "Ga25": [3.58, 5.51, 9.6], "Ga27": [5.01, 4.89, 6.68], "Ga28": [2.76, 9.41, 9.63], "Ga30": [8.56, 0.22, 9.16], "Ga32": [2.34, 0.42, 2.1], "Ga33": [0.15, 1.79, 3.95], "Ga34": [8.59, 7.91, 9.42], "Ga36": [0.88, 6.94, -1.04], "Ga37": [10.52, 8.84, 1.23], "Ga40": [1.52, 9.0, 4.01], "Ga41": [1.37, 3.71, 8.36], "O43": [2.86, 8.51, 5.1], "O47": [3.38, 4.06, 0.12], "O48": [2.04, 7.99, 0.0], "O49": [5.21, 9.98, 6.47], "O51": [7.73, 3.41, 8.74], "O53": [6.86, 1.68, 6.51], "O55": [3.92, 1.64, 5.36], "O56": [7.94, 7.59, 4.81], "O58": [9.49, 4.52, -0.2], "O59": [0.46, 2.77, 9.68], "O64": [9.91, 0.77, 4.84], "O65": [4.99, 3.23, 7.61], "O66": [0.51, 3.35, 4.87], "O67": [3.06, 9.09, 2.37], "O68": [3.7, 8.62, 8.21], "O70": [0.01, 8.61, 5.24], "O72": [10.21, 7.43, 10.41], "O73": [4.62, 5.92, 8.14], "O74": [3.86, 0.22, 10.27], "O76": [9.26, 9.21, 8.19], "O77": [0.64, 7.65, 7.73], "O80": [2.44, 3.96, 6.74], "O81": [9.36, 1.35, 7.82], "O82": [6.06, 2.38, 4.13], "O83": [9.24, -1.13, 2.7], "O85": [2.78, 5.88, 2.48], "O87": [10.53, 3.95, 7.56], "O92": [2.7, 2.22, 8.58], "O94": [8.77, 9.4, 0.12], "O95": [6.02, 9.85, 4.08], "O96": [9.61, 5.92, 5.92], "O97": [1.47, 1.1, 6.56], "O99": [4.29, 6.94, 0.05], "O101": [9.6, 5.64, 2.91], "O102": [5.35, 2.33, 10.62], "O104": [1.78, 5.45, 9.06], "O105": [8.09, 9.98, 5.76], "N106": [12.51, 10.49, 6.73]}}, {"charge": "0", "unpaired_electrons": 1, "carriers": "on or beside the defect", "lowest_of_the_charges_tried_at_fermi_levels": "above 2.06 eV and below 2.13 eV", "formation_energy_in_hse06_ev": 3.45, "formation_energy_in_r2scan_ev": 3.26, "bonds_of_the_added_N": "O at 1.33, Ga at 1.94, Ga at 1.96 Å", "new_bonds_between_anions": ["O97–N106 at 1.33 Å"], "atoms_with_most_spin": [{"atom": "N106", "spin": 0.7}, {"atom": "O97", "spin": 0.23, "from_the_added_atom_angstrom": 1.3, "bonds": "N at 1.33, Ga at 1.94 Å"}], "unpaired_electrons_tried_in_either_method": [1, 3], "starts": {"HSE06": 1, "r²SCAN": 29}, "largest_force_ev_per_angstrom": 0.013, "relaxed_positions_of_atoms_that_moved_over_0.15_angstrom": {"Ga1": [6.49, 2.21, 8.15], "Ga4": [-0.1, 9.92, 7.81], "Ga5": [3.45, 2.18, 10.26], "Ga9": [7.7, 9.31, 1.62], "Ga10": [9.5, 9.58, 4.33], "Ga12": [3.44, 2.34, 6.95], "Ga14": [9.79, 4.28, 1.6], "Ga17": [10.08, 4.15, 5.83], "Ga18": [5.42, 7.59, 8.34], "Ga20": [3.89, 9.35, 6.51], "Ga22": [2.67, 7.49, 1.41], "Ga23": [5.74, 0.9, 5.29], "Ga24": [9.61, 3.06, 9.05], "Ga25": [3.53, 5.57, 9.64], "Ga27": [5.01, 4.85, 6.7], "Ga28": [2.7, 9.56, 9.34], "Ga33": [0.23, 1.96, 3.83], "Ga34": [8.55, 7.88, 9.36], "Ga35": [7.74, 5.04, 9.6], "Ga36": [0.84, 7.07, -1.3], "Ga37": [10.55, 8.79, 1.09], "Ga40": [1.62, 9.68, 4.76], "Ga41": [1.38, 3.74, 8.4], "O43": [3.21, 8.83, 4.94], "O46": [0.96, 10.38, 9.25], "O47": [3.3, 4.08, 0.1], "O48": [2.03, 8.1, -0.31], "O49": [5.55, 10.02, 6.57], "O51": [7.76, 3.39, 8.73], "O52": [6.8, 4.83, 6.22], "O53": [6.99, 1.69, 6.47], "O55": [3.95, 1.57, 5.39], "O56": [7.94, 7.5, 4.79], "O58": [9.43, 4.57, -0.18], "O59": [0.45, 2.86, 9.8], "O62": [7.86, 3.44, 1.68], "O63": [9.42, 1.49, -0.23], "O64": [10.05, 0.84, 4.73], "O65": [5.01, 3.16, 7.58], "O66": [0.51, 3.46, 4.85], "O67": [3.12, 9.09, 2.16], "O68": [3.83, 8.53, 8.16], "O69": [7.64, 7.39, 1.64], "O70": [0.11, 8.56, 4.87], "O71": [11.73, 7.66, 2.02], "O72": [10.19, 7.43, 10.21], "O73": [4.67, 5.85, 8.21], "O74": [3.86, 0.25, 10.1], "O76": [9.1, 9.2, 8.13], "O77": [0.56, 7.87, 7.57], "O79": [0.75, 4.68, 1.85], "O80": [2.44, 3.9, 6.71], "O81": [9.53, 1.15, 7.74], "O82": [6.05, 2.37, 4.11], "O83": [9.26, -1.26, 2.59], "O85": [2.92, 5.93, 2.51], "O86": [6.37, 5.28, 0.18], "O87": [10.53, 3.85, 7.57], "O90": [5.24, 7.33, 2.76], "O92": [2.65, 2.29, 8.59], "O93": [1.54, 0.64, 3.68], "O94": [8.76, 9.4, 0.07], "O95": [6.04, 9.84, 4.09], "O97": [2.45, -0.01, 7.23], "O99": [4.16, 6.91, 0.24], "O101": [9.57, 5.64, 2.92], "O102": [5.3, 2.33, 10.7], "O104": [1.76, 5.53, 8.96], "O105": [8.26, 9.98, 5.6], "N106": [12.22, 10.39, 6.47]}}, {"charge": "−1", "unpaired_electrons": 0, "carriers": "on or beside the defect", "lowest_of_the_charges_tried_at_fermi_levels": "above 2.13 eV and below 2.94 eV", "formation_energy_in_hse06_ev": 5.58, "formation_energy_in_r2scan_ev": 4.55, "correction_included_in_hse06_ev": -0.06, "bonds_of_the_added_N": "O at 1.45, Ga at 1.93, Ga at 1.95, Ga at 1.99 Å", "new_bonds_between_anions": ["O70–N106 at 1.44 Å"], "other_minima": [{"uncorrected_energy_over_this_in_hse06_ev": 0.37, "unpaired_electrons": 0}], "unpaired_electrons_tried_in_either_method": [0, 2], "starts": {"HSE06": 2, "r²SCAN": 35}, "largest_force_ev_per_angstrom": 0.019, "relaxed_positions_of_atoms_that_moved_over_0.15_angstrom": {"Ga1": [6.53, 2.26, 8.13], "Ga4": [0.03, 9.16, 8.09], "Ga12": [3.5, 2.11, 6.91], "Ga14": [9.84, 4.31, 1.59], "Ga22": [2.95, 7.35, 1.41], "Ga23": [5.84, 0.9, 5.11], "Ga36": [0.3, 6.24, -0.83], "Ga39": [0.18, 6.89, 6.2], "Ga41": [1.36, 3.49, 8.21], "Ga42": [2.54, 4.28, 1.84], "O45": [6.65, 0.73, 9.21], "O48": [1.83, 6.86, 0.05], "O49": [5.53, 9.99, 6.31], "O53": [6.92, 1.79, 6.38], "O54": [4.79, 4.07, 2.39], "O55": [4.16, 1.73, 5.19], "O58": [9.77, 4.9, -0.24], "O59": [0.35, 2.72, 9.62], "O62": [8.01, 3.55, 1.4], "O64": [10.0, 0.89, 4.76], "O70": [0.69, 9.56, 6.42], "O71": [11.55, 7.93, 2.62], "O72": [10.0, 7.52, 10.51], "O76": [9.1, 9.18, 8.31], "O77": [0.26, 7.32, 7.98], "O79": [0.75, 4.79, 1.88], "O80": [2.45, 3.62, 6.6], "O82": [6.22, 2.35, 3.89], "O83": [9.2, -1.11, 2.79], "O85": [2.87, 5.97, 2.67], "O88": [1.19, 5.92, 4.93], "O90": [5.08, 7.33, 2.69], "O92": [2.7, 2.26, 8.67], "O94": [8.56, 9.47, 0.26], "O95": [6.25, 9.76, 3.89], "O96": [9.56, 5.84, 5.96], "O97": [2.94, 0.37, 7.08], "O99": [4.27, 7.03, 0.11], "O101": [9.57, 5.65, 2.95], "O102": [5.3, 2.44, 10.79], "O104": [1.52, 5.22, 8.74], "O105": [8.26, 9.97, 5.7], "N106": [11.17, 8.69, 5.28]}}, {"charge": "−2", "unpaired_electrons": 1, "carriers": "on or beside the defect", "formation_energy_in_hse06_ev": 9.15, "formation_energy_in_r2scan_ev": 6.98, "correction_included_in_hse06_ev": 0.07, "bonds_of_the_added_N": "Ga at 1.91, Ga at 1.95, Ga at 2.22 Å", "atoms_with_most_spin": [{"atom": "N106", "spin": 0.89}], "unpaired_electrons_tried_in_either_method": [1], "starts": {"HSE06": 2, "r²SCAN": 26}, "largest_force_ev_per_angstrom": 0.014, "relaxed_positions_of_atoms_that_moved_over_0.15_angstrom": {"Ga1": [6.51, 2.16, 8.08], "Ga2": [7.16, 3.7, 4.62], "Ga4": [-0.13, 9.81, 7.75], "Ga5": [3.46, 2.2, 10.37], "Ga6": [4.84, 9.33, 2.76], "Ga9": [7.68, 9.23, 1.54], "Ga10": [9.51, 9.69, 4.07], "Ga13": [8.84, 1.26, 6.11], "Ga14": [9.85, 4.34, 1.49], "Ga15": [6.21, 3.7, 1.32], "Ga16": [7.99, 6.53, 3.17], "Ga17": [10.11, 4.17, 5.83], "Ga18": [5.4, 7.54, 8.26], "Ga20": [3.89, 9.49, 6.55], "Ga22": [2.69, 7.54, 1.32], "Ga23": [5.77, 0.91, 5.21], "Ga24": [9.52, 3.05, 9.02], "Ga25": [3.56, 5.51, 9.61], "Ga26": [5.89, 7.14, 0.81], "Ga27": [5.0, 4.68, 6.69], "Ga28": [2.73, 9.78, 9.13], "Ga29": [0.5, 1.26, 0.08], "Ga30": [8.47, 0.25, 9.28], "Ga31": [8.75, 1.68, 1.8], "Ga32": [2.34, 0.29, 2.1], "Ga33": [0.17, 2.03, 3.65], "Ga34": [8.54, 7.88, 9.25], "Ga35": [7.65, 5.08, 9.57], "Ga36": [0.97, 7.17, -1.38], "Ga37": [10.54, 8.76, 0.99], "Ga38": [7.81, 6.33, 6.39], "Ga39": [0.17, 7.14, 5.84], "Ga40": [1.44, 10.0, 5.08], "Ga41": [1.35, 3.75, 8.41], "Ga42": [2.57, 4.31, 1.84], "O43": [2.91, 8.99, 5.14], "O46": [0.89, 10.46, 9.13], "O47": [3.34, 4.11, 0.19], "O48": [2.09, 8.26, -0.42], "O49": [5.62, 10.0, 6.47], "O51": [7.64, 3.43, 8.74], "O52": [6.8, 4.75, 6.19], "O53": [7.02, 1.67, 6.4], "O55": [4.02, 1.64, 5.3], "O56": [7.93, 7.49, 4.75], "O57": [10.44, 2.63, 1.94], "O58": [9.35, 4.63, -0.24], "O61": [6.35, 7.51, 6.68], "O62": [7.95, 3.36, 1.85], "O63": [9.39, 1.44, -0.06], "O64": [9.49, 0.97, 3.54], "O65": [4.97, 3.01, 7.53], "O66": [0.46, 3.45, 4.77], "O67": [3.13, 9.09, 2.18], "O68": [3.86, 8.49, 8.11], "O69": [7.6, 7.3, 1.55], "O70": [0.07, 8.64, 4.77], "O71": [11.76, 7.66, 1.88], "O72": [10.24, 7.47, 10.04], "O73": [4.72, 5.75, 8.18], "O75": [8.81, 3.03, 5.21], "O76": [9.02, 9.29, 8.08], "O77": [0.57, 7.95, 7.46], "O81": [9.23, 1.42, 7.94], "O83": [9.23, -1.61, 2.5], "O85": [2.95, 6.02, 2.55], "O86": [6.34, 5.22, 0.23], "O87": [10.51, 3.94, 7.57], "O90": [5.26, 7.34, 2.75], "O92": [2.7, 2.51, 8.75], "O93": [1.47, 0.72, 3.72], "O94": [8.74, 9.32, 0.01], "O95": [6.08, 9.82, 4.02], "O96": [9.64, 5.96, 5.89], "O97": [2.83, 0.28, 7.37], "O98": [7.3, 0.57, 1.58], "O99": [4.13, 6.88, 0.2], "O100": [8.24, 6.28, 8.27], "O101": [9.62, 5.68, 2.86], "O102": [5.31, 2.34, 10.85], "O103": [2.14, 1.79, 1.0], "O104": [1.81, 5.57, 8.9], "O105": [8.37, 10.03, 5.47], "N106": [10.9, 10.86, 6.06]}}, {"charge": "−3", "unpaired_electrons": 0, "lowest_of_the_charges_tried_at_fermi_levels": "above 2.94 eV", "formation_energy_in_hse06_ev": 11.47, "formation_energy_in_r2scan_ev": 8.47, "correction_included_in_hse06_ev": 0.41, "bonds_of_the_added_N": "Ga at 1.91, Ga at 1.93, Ga at 1.97, Ga at 2.02 Å", "unpaired_electrons_tried_in_either_method": [0], "starts": {"HSE06": 1, "r²SCAN": 17}, "largest_force_ev_per_angstrom": 0.036, "relaxed_positions_of_atoms_that_moved_over_0.15_angstrom": {"Ga1": [6.49, 2.18, 8.08], "Ga3": [2.15, 4.5, 4.94], "Ga4": [-0.04, 9.26, 7.71], "Ga5": [3.43, 2.29, 10.31], "Ga7": [4.77, 5.72, 3.44], "Ga8": [6.98, 9.09, 5.42], "Ga9": [7.62, 9.52, 1.91], "Ga10": [9.95, 9.63, 4.44], "Ga12": [3.38, 2.05, 6.87], "Ga14": [9.78, 4.24, 1.59], "Ga15": [6.21, 3.75, 1.31], "Ga16": [8.08, 6.65, 3.54], "Ga17": [9.96, 4.23, 5.76], "Ga18": [5.08, 7.37, 8.83], "Ga19": [0.11, 6.3, 3.23], "Ga20": [4.43, 8.65, 6.47], "Ga22": [2.38, 7.47, 1.62], "Ga23": [5.75, 0.95, 5.13], "Ga24": [9.54, 2.95, 8.92], "Ga25": [3.1, 5.7, 9.79], "Ga26": [6.02, 7.29, 1.0], "Ga27": [4.68, 4.7, 6.82], "Ga32": [2.33, 0.27, 2.07], "Ga33": [0.36, 2.01, 3.88], "Ga36": [0.46, 6.54, -1.09], "Ga38": [7.45, 6.3, 6.65], "Ga39": [-0.11, 7.15, 5.9], "Ga40": [2.05, 9.94, 5.28], "Ga42": [2.38, 4.36, 1.89], "O43": [3.54, 8.88, 4.89], "O46": [1.01, 10.2, 8.95], "O47": [3.14, 4.14, 0.24], "O48": [1.95, 7.06, -0.11], "O49": [5.69, 9.98, 6.4], "O50": [6.6, 7.87, 9.8], "O51": [7.67, 3.4, 8.8], "O52": [6.5, 4.73, 6.33], "O53": [6.95, 1.69, 6.38], "O54": [4.78, 4.04, 2.44], "O55": [4.06, 1.71, 5.17], "O56": [7.32, 7.37, 5.12], "O58": [9.57, 4.57, -0.27], "O59": [0.39, 2.68, 9.62], "O60": [0.72, 10.18, 1.08], "O61": [5.76, 7.4, 7.06], "O65": [4.9, 2.94, 7.57], "O66": [0.45, 3.6, 4.79], "O68": [3.68, 8.56, 8.15], "O69": [7.69, 7.64, 2.02], "O70": [-1.1, 7.64, 4.25], "O71": [11.52, 7.81, 2.18], "O72": [9.96, 7.38, 10.38], "O73": [4.3, 5.65, 8.34], "O74": [3.93, 0.38, 9.94], "O76": [9.06, 9.21, 8.22], "O77": [0.18, 7.39, 7.81], "O78": [3.99, 5.17, 5.1], "O79": [0.64, 4.93, 1.92], "O81": [9.22, 1.35, 7.84], "O83": [9.34, -0.61, 2.65], "O85": [2.98, 6.0, 2.58], "O86": [6.59, 5.36, 0.43], "O87": [10.46, 3.73, 7.43], "O88": [1.07, 6.09, 4.86], "O90": [5.21, 7.38, 2.78], "O92": [2.64, 2.21, 8.63], "O93": [1.59, 0.56, 3.8], "O95": [6.25, 9.92, 3.89], "O96": [9.31, 5.91, 6.01], "O97": [2.72, 0.28, 6.86], "O99": [4.43, 6.97, 0.02], "O100": [8.1, 6.31, 8.41], "O101": [9.37, 5.43, 2.97], "O102": [5.26, 2.41, 10.81], "O103": [2.13, 1.72, 0.92], "O104": [1.52, 5.23, 8.81], "O105": [8.5, 10.01, 5.57], "N106": [11.32, 9.13, 5.77]}}]}